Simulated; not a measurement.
{"formula": "SrAlTaO5", "space_group": "C2/c", "property": "dielectric response", "method": {"name": "r²SCAN perturbation theory, at 0 K", "program": "dft", "known_error": "In our tests against measurements, in r²SCAN, electronic permittivities under 5, in transition metals' compounds, were typically 10% off (4 crystals), and static ones under 20 were 4% off (85, mostly measured at room temperature)."}, "notes": ["The indices and the reflectance, at normal incidence, hold well below the gap and above the vibrations, and the polarisability is by Clausius and Mossotti's relation. A single permittivity is a mean over directions, and the single index and the reflectance follow from the mean electronic permittivity. The principal indices are listed lowest first, and the birefringence is their spread.", "Tensors have x along a and y in the plane of a and b, and a Born tensor is that of the atom at its site's listed position, with a row for each direction of the field. An element's sites are numbered in the structure's order.", "The listed frequencies are harmonic, at Γ and transverse, with each degenerate set given once. Stability away from Γ wasn't calculated.", "The values leave out spin–orbit coupling.", "The remaining notes are on the crystal's structure and ground state.", "In a wide-gap oxide of Ti, V, Nb, Ta, Mo or W, the gap in r²SCAN is typically 0 to 15% below the measured edge of absorption, by our tests."], "values": {"static_permittivity": 19.6, "electronic_permittivity": 3.65, "ionic_permittivity": 16.0, "refractive_index": 1.91, "principal_refractive_indices": [1.887, 1.89, 1.956], "birefringence": 0.07, "reflectance_below_the_gap": 0.098, "electronic_polarisability_Å3_per_formula_unit": 11.9, "static_permittivity_tensor": [[20.4, 0, -9.3], [0, 11.0, 0], [-9.3, 0, 27.5]], "electronic_permittivity_tensor": [[3.59, 0, -0.06], [0, 3.56, 0], [-0.06, 0, 3.81]], "born_charges_e": [{"site": "Sr", "mean": 2.48, "tensor": [[2.53, 0, 0.24], [0, 2.67, 0], [0.32, 0, 2.23]]}, {"site": "Al", "mean": 3.05, "tensor": [[2.89, 0, 0.6], [0, 3.42, 0], [-0.08, 0, 2.86]]}, {"site": "Ta", "mean": 6.67, "tensor": [[6.44, -0.1, -0.84], [0.35, 5.75, 0.03], [-0.48, 0.79, 7.82]]}, {"site": "O1", "mean": -2.9, "tensor": [[-1.9, 0, 1.81], [0, -1.76, 0], [1.78, 0, -5.06]]}, {"site": "O2", "mean": -2.27, "tensor": [[-1.78, -0.01, 0.01], [-0.08, -3.01, -0.69], [0.04, -0.74, -2.01]]}, {"site": "O3", "mean": -2.38, "tensor": [[-3.2, -0.62, -0.91], [-0.72, -2.03, -0.3], [-0.81, -0.33, -1.92]]}], "infrared_active_frequencies_cm-1": [61, 109, 125, 158, 176, 194, 228, 233, 263, 264, 291, 303, 324, 373, 404, 433, 453, 499, 507, 567, 672, 695, 714, 779], "permittivity_that_each_adds": [2.03, 2.32, 0.03, 2.84, 1.93, 0.02, 0.03, 0.16, 0.47, 0.4, 1.88, 0.75, 0.02, 0.6, 0.14, 0.34, 0.03, 0.0, 0.22, 0.82, 0.37, 0.4, 0.18, 0.0], "other_optical_frequencies_cm-1": [68, 114, 150, 165, 210, 244, 286, 290, 347, 359, 393, 442, 495, 503, 525, 542, 710, 720, 730, 848, 941], "highest_polar_longitudinal_frequency_cm-1": 865}, "structure": {"cell": {"a": 6.876, "b": 9.124, "c": 7.438, "beta": 114.41}, "sites": [["Sr", "4e", 0, 0.3315, 0.25], ["Al", "4e", 0, 0.6861, 0.25], ["Ta", "4a", 0, 0, 0], ["O", "4e", 0, 0.0642, 0.25], ["O", "8f", 0.0937, 0.2027, 0.6068], ["O", "8f", 0.1979, 0.4357, 0.9059]], "relaxed_in": "r²SCAN", "starting_structure": "a calculated one from the Alexandria database"}, "ground_state": {"method": "r²SCAN", "program": "dft", "energy_above_hull_meV_per_atom": 9, "magnetic_order": "none"}, "notes_on_the_results": {"notes": ["Of the 16.0 that the ions add to the mean permittivity, 2.84 comes from the vibration at 158 cm⁻¹ (kinetic energy 35% Sr, 33% O, 18% Ta and 14% Al), 2.32 from that at 109 cm⁻¹ (70% Ta, 13% O and 12% Sr) and 2.03 from that at 61 cm⁻¹ (67% Sr and 26% Ta). The polar vibrations' mean frequency, weighted by what each adds and taken over inverse squares, is 128 cm⁻¹.", "The lowest optical vibration's kinetic energy is 67% Sr and 26% Ta, and the highest one's 93% O.", "The structure's symmetry forbids piezoelectricity."]}, "run_times": {"this_property": ["r²SCAN DFPT Γ-point phonons, permittivity and Born charges with their ground state (16 atoms, 45 k-points, further k-points of its own for the field's response): 2.1 min on 4 vCPUs (Intel Xeon Platinum 8488C)."]}}